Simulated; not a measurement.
{"formula": "Nb5Te4", "space_group": "I4/m", "property": "optical response and colour of a metal", "method": {"name": "r²SCAN", "program": "dft", "known_error": "In our tests on 21 metals, its reflectance near 633 nm missed the measured one by 4 percentage points in the median, but by 19 to 28 in copper, TiN and AuAl₂, and in an earlier test by 38 in VN."}, "notes": ["The spectrum is that of independent particles, without local fields or spin–orbit coupling. The free electrons' damping isn't calculated, but taken as 0.1 eV. The transitions between bands are smeared by 0.1 eV, and their lifetimes, which would smooth peaks and dips, are left out.", "A reflectance is a flat surface's at normal incidence, and the colour is that of its mirror reflection in daylight. They and ε are means over polarisations. The film is free-standing and has that mean ε, and the sunlight is AM1.5G. The sphere is far smaller than the wavelength, and a value for a range is a mean over photon energy.", "The lowest plasmon is taken as the first energy at which ε₁ rises through zero with an ε₂ under 2, or under 5 if that zero is sharp. The strongest peak of energy loss can lie far higher. Over 8 eV ε₁ often grazes zero, so the plasmon can be many eV wide, and another zero could have counted. Its energy hasn't been tested against measurement.", "The remaining notes are on the crystal's structure and ground state.", "A real form can lie above another if it is made at high pressure or temperature. DFT can also misrank two forms, as r²SCAN puts rutile above anatase, and hcp Co above bcc."], "structure": {"cell": {"a": 10.377, "c": 3.709}, "sites": [["Nb", "2a", 0, 0, 0], ["Nb", "8h", 0.3131, 0.382, 0], ["Te", "8h", 0.0624, 0.2844, 0]], "relaxed_in": "r²SCAN", "starting_structure": "a measured one from the Crystallography Open Database"}, "values": {"unscreened_plasma_energy_of_free_electrons_eV": 2.79, "least_unscreened_plasma_energy_over_polarisations_eV": 2.55, "polarisation_of_plasmon_and_onset": "along c", "lowest_plasmon_eV": 19.86, "interband_onset_eV": null, "reflectance_percent": {"450 nm": 42, "550 nm": 48, "633 nm": 49, "650 nm": 49}, "permittivity_at_633_nm": {"ε1": 3.9, "ε2": 18}, "interband_ε2": {"0.5 eV": 71, "0.75 eV": 47, "1 eV": 32, "1.25 eV": 22, "1.5 eV": 18, "2 eV": 18, "3 eV": 13, "5 eV": 9.8}, "colour_CIELAB": {"L*": 75, "a*": 0, "b*": 5, "C*": 5}, "sunlight_absorbed_by_an_opaque_piece_percent": 47, "daylight_through_a_10_nm_film_percent": 27, "width_of_hyperbolic_range_eV": 0.0, "absorption_of_a_small_sphere_in_water_um2_per_um3": {"400 to 700 nm": 15, "700 to 1350 nm": 6.5}, "mean_interband_ε2_from_800_to_2500_nm": 36}, "ground_state": {"method": "r²SCAN", "program": "dft", "energy_above_hull_meV_per_atom": 17, "magnetic_order": "none"}, "notes_on_the_results": {"notes": ["The free electrons' plasma energy is 2.79 eV (2.5 across c and 3.2 along c). The plasmon is given for light polarised along c, where the crystal conducts best. That polarisation's ε₁ first rises through zero at 1.55 eV, but with an ε₂ of 15 that is too damped to count as a plasmon. The lowest zero that is sharp, or has little loss, is the plasmon at 19.86 eV.", "For light polarised along c, the ε₂ of the transitions between bands is already over 1 at 0.3 eV, the lowest energy that is looked at, so no onset is given. A clear window, in which it stays under 1 just above the plasmon, is looked for only where the plasmon lies under 5 eV.", "At 633 nm, depending on the polarisation, it reflects 51% across c and 45% along c, a contrast of 7 points by the unrounded values.", "The absorption of a small sphere of it in water has no strong, clear peak between 0.5 and 5 eV, but rises to 42 μm² per μm³ by 5 eV. The sphere's plasmon needs ε₁ near −3.5 and a small ε₂.", "From 5.68 eV to 6.43 eV, ε₁ is negative for one polarisation and positive for another, and that is the widest of several such stretches. But to count as hyperbolic it has to be larger in size than ε₂ in both, and no such range is 0.05 eV wide. Within that stretch it comes nearest at 6.16 eV, where ε is 0.73 + 9.0i across c and −1.2 + 8.8i along c.", "The remaining notes are on the crystal's structure and ground state.", "The crystal lies 17 meV per atom above another structure of this formula, one from the Materials Project in space group I4/m too, with much the same sites but 8% larger in volume."]}, "run_times": {"this_property": ["r²SCAN single point with independent-particle optics (9 atoms, 324 k-points, 82 empty bands): 25 min on 4 vCPUs (AMD EPYC)."]}}